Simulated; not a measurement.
{"material": "amorphous Hf₅₀Mg₅₀ oxide", "nominal_atomic_percent": {"Hf": 20.0, "Mg": 20.0, "O": 60.0}, "how_its_cells_were_made": "The learned potential PET-MAD-S 1.6 cooled 6 melts of about 100 atoms (starting temperature 3900 to 4300 K) at 87 to 270 K/ps, with its pressure corrected to DFT's, to 45% of their starting temperature, and then to 300 K in a few ps. VASP, in r²SCAN+rVV10 without spin, then relaxed each glass's atoms and volume at 0 K. Springs kept the hot anions from pairing. So fast a quench leaves more disorder than a real glass has, and the composition may really crystallise or unmix.", "cell": "Number 1 of 6. One cell's values scatter about the glass's.", "atoms_in_the_cell": {"Hf": 20, "Mg": 20, "O": 60}, "structure": {"method": "A learned potential's quench, last relaxed in r²SCAN+rVV10 by our DFT code.", "cubic_cell_side_angstrom": 10.513, "positions_angstrom": {"Hf": [[4.27, 8.35, 3.52], [4.35, 5.2, 3.46], [3.37, 9.9, 9.54], [6.86, 7.25, 5.84], [9.61, 6.83, 7.64], [6.9, 3.17, 1.63], [4.37, 3.0, 10.08], [4.41, 10.19, 6.53], [6.52, 8.77, 8.92], [3.87, 6.36, 0.02], [9.04, 6.13, 0.64], [1.58, 7.2, 4.97], [9.67, 1.96, 2.91], [9.52, 0.21, 8.46], [1.67, 2.9, 4.6], [4.78, 3.49, 6.77], [3.84, 7.02, 7.18], [6.89, 5.21, 8.83], [9.32, 4.71, 4.66], [7.07, 10.2, 3.78]], "Mg": [[8.49, 10.35, 0.93], [9.58, 3.34, 7.43], [0.32, 8.34, 10.0], [6.53, 7.62, 1.42], [4.7, 1.7, 4.19], [2.01, 10.44, 4.26], [9.38, 7.85, 3.1], [9.48, 3.06, 10.42], [7.09, 2.67, 4.84], [1.3, 4.89, 9.95], [5.51, 0.36, 1.2], [1.73, 4.8, 7.09], [1.75, 7.87, 1.81], [2.56, 2.34, 1.81], [1.17, 0.32, 0.39], [6.79, 1.49, 8.74], [1.34, 9.71, 7.05], [1.14, 5.11, 2.32], [1.9, 2.01, 7.75], [9.76, 10.5, 5.26]], "O": [[0.66, 9.03, 5.1], [5.24, 3.78, 4.75], [2.99, 8.88, 7.81], [2.9, 5.95, 8.65], [7.77, 4.36, 0.19], [8.74, 5.01, 8.19], [8.74, 9.73, 2.73], [5.48, 6.77, 4.44], [7.73, 8.88, 5.13], [5.12, 4.92, 9.99], [2.05, 8.96, 0.2], [3.75, 2.55, 8.32], [5.54, 5.68, 7.2], [5.83, 9.2, 2.41], [0.67, 1.72, 1.54], [0.33, 4.04, 5.82], [5.14, 4.01, 2.04], [2.83, 6.75, 3.39], [7.66, 10.24, 8.05], [8.1, 3.58, 3.26], [6.22, 3.34, 8.24], [10.5, 0.86, 6.88], [7.25, 6.95, 10.17], [6.17, 1.45, 2.88], [9.98, 10.12, 10.32], [4.65, 8.07, 9.73], [4.76, 6.79, 1.85], [5.48, 8.38, 6.98], [0.16, 6.35, 3.76], [2.77, 3.24, 6.23], [10.31, 6.55, 9.49], [1.72, 0.43, 8.95], [6.86, 9.7, 0.14], [0.82, 3.61, 8.48], [8.82, 2.06, 8.88], [3.65, 0.94, 0.49], [5.42, 1.63, 6.11], [0.83, 6.58, 6.72], [2.93, 1.59, 3.59], [10.26, 8.79, 8.0], [10.3, 7.66, 1.35], [2.72, 3.65, 0.36], [2.11, 6.18, 0.86], [2.65, 0.48, 6.17], [6.07, 2.0, 0.13], [5.11, 10.5, 8.52], [10.34, 4.6, 0.85], [2.67, 9.28, 2.85], [3.07, 5.8, 5.82], [8.03, 6.65, 2.32], [0.12, 3.65, 3.37], [3.34, 8.37, 5.44], [8.51, 1.8, 1.26], [2.61, 4.13, 3.28], [8.29, 3.62, 5.92], [8.66, 6.37, 5.65], [7.62, 7.4, 7.79], [8.32, 1.13, 4.49], [5.1, 10.06, 4.62], [0.47, 1.19, 4.26]]}}, "density": {"method": "The volume that VASP's r²SCAN+rVV10 gave after the learned potential's quench.", "known_error": "It was 4% from the measured density (root mean square) in 45 oxide glasses and dense films.", "g_per_cm3": 7.17}, "thermal_conductivity": {"method": "Calculated by the harmonic theory of Allen and Feldman, in r²SCAN+rVV10 without spin, by our plane-wave PAW DFT code. That relaxed the cell's atoms again at its volume, to 0.003 eV/Å, and found its force constants by perturbation theory, at 500 eV and Γ. They were interpolated to 4×4×4 wavevectors, with the long-ranged forces of the Born charges. A mode's diffusivity sums its couplings to the others by the heat flux, and we gave that sum's delta function a Gaussian's standard deviation of 1.2 meV, which is four spacings of the lower half of the modes. The modes have Bose–Einstein statistics, and the structure is frozen at every temperature. Anharmonicity, the long free paths of sound waves, any electrons' heat and a film's interfaces are left out.", "known_error": "It usually reads low, and it failed its check on films. For about 55 bulk oxide glasses at room temperature, it gave a median 0.8 of the measured value, and 0.65 to 1.1 for eight in ten. About a quarter of those were measured as diffusivities, which we multiplied by our own heat capacities. For 19 oxide and nitride films the median was 0.8 too, but that range was 0.5 to 1.6, and it predicted the changes between one laboratory's films no better than assuming none. In–Zn and In–Ga–Zn oxides read 0.45 to 0.75, and no oxide of Hf or Zr could be checked. Other temperatures are nearly unchecked, and the cold values can be much lower still, as Si₃N₄'s was at 100 K.", "cautions": ["Some of these results are doubtful; see the notes after them."], "at_300_k_w_per_m_k": 0.939, "along_x_y_and_z_at_300_k_w_per_m_k": [0.953, 0.933, 0.93], "by_temperature_w_per_m_k": {"100 K": 0.424, "150 K": 0.617, "200 K": 0.762, "250 K": 0.866, "300 K": 0.939, "400 K": 1.03, "500 K": 1.08, "600 K": 1.11}, "notes_on_the_results": {"cautions": ["In this cell, the Bragg reflections are near or over our limit for a glass, so there may be some crystalline order."]}}, "dielectric_response": {"method": "Perturbation theory in r²SCAN+rVV10 by our DFT code, on a shifted 2×2×2 mesh, with the ions' part from the harmonic modes at Γ. One soft mode can dominate that part in a cell.", "known_error": "These weren't themselves checked against measurements. In 356 oxide cells both constants were a median 2% above those of a method in VASP, whose static constant erred by about 25% against measured oxides. That one was 1.6 to 1.8 times too high for five of nine films with much La or Zr, and only 0.4 to 0.6 of the four highest measured constants, those of Nb₂O₅, SrTa₂O₆, LaLuO₃ and a bismuth borate.", "electronic_dielectric_constant": 3.82, "static_dielectric_constant": 18.1, "mean_born_charges_e": {"Hf": 4.73, "Mg": 2.11, "O": -2.28}}, "notes_on_the_results": {"remarks": ["2 of the 6 melts showed Bragg peaks at first, and ended amorphous only when cooled again, faster."]}, "run_times": ["r²SCAN+rVV10 relaxation, perturbation theory with a field and Allen–Feldman sums in our DFT code (100 atoms): 656 s on 16 vCPUs (AMD EPYC)."]}